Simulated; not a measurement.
{"formula": "ThSnI6", "space_group": "P-31c", "property": "band gap under pressure", "method": {"name": "r²SCAN+rVV10, from cells of slightly less and more volume with the shape and atoms relaxed, at 0 K", "program": "dft", "known_error": "In our tests of r²SCAN on nine mostly stiff crystals without moments, the gap's dE/d ln V was on average 1.0 eV from the measured one and its dE/dP 7 meV per GPa, though a soft crystal's error per GPa can be many times that."}, "notes": ["The slopes leave out spin–orbit coupling, which can change them.", "The remaining notes are on the crystal's structure and ground state.", "The gap of a halide in r²SCAN+rVV10 is typically 25 to 35% too narrow, by our tests.", "With spin–orbit coupling a gap in r²SCAN+rVV10 is usually too narrow, so it needn't be nearer the real one than the gap without."], "values": {"gap_slope_with_pressure_meV_per_GPa": -147, "gap_slope_with_log_volume_eV": 2.78, "least_direct_gap_slope_with_log_volume_eV": 2.58, "hydrostatic_bulk_modulus_GPa": 19.0}, "structure": {"cell": {"a": 7.571, "c": 13.997}, "sites": [["Th", "2c", "1/3", "2/3", 0.25], ["Sn", "2b", 0, 0, 0], ["I", "12i", -0.0092, 0.3415, 0.1257]], "relaxed_in": "r²SCAN+rVV10", "starting_structure": "a calculated one from the Materials Project"}, "ground_state": {"method": "r²SCAN+rVV10", "program": "dft", "energy_above_hull_meV_per_atom": 39, "band_gap_eV": 2.04, "band_gap_with_spin_orbit_eV": 1.93, "magnetic_order": "none"}, "notes_on_the_results": {"notes": ["With 2% less and more volume (steps of 0.02 in ln V), and the shape and atoms relaxed, the pressure changes by +0.40 and −0.35 GPa, which is a bulk modulus of 19.0 GPa. Each 1% of volume changes a by 0.34% and c by 0.31%.", "The r²SCAN+rVV10 gap changes by −58 meV when squeezed and by +54 meV when stretched, so dE/d ln V is 2.78 eV and dE/dP is −146.8 meV per GPa.", "The least direct gap changes by −53 meV when squeezed and by +50 meV when stretched, so its dE/d ln V is 2.58 eV and its dE/dP is −135.8 meV per GPa."]}, "run_times": {"this_property": ["r²SCAN+rVV10 relaxation in a fixed cell, 7 runs (16 atoms, 75 k-points): from 9 s (1 step) to 28 s (4 steps) on 16 vCPUs (AMD EPYC), summing to 2.0 min.", "r²SCAN+rVV10 single point with band energies, 2 runs (16 atoms, 18 k-points, bands at 19 k-points): 11 s each on 16 vCPUs.", "r²SCAN+rVV10 single point with band energies (16 atoms, 18 k-points, bands at 9 k-points): 17 s on 4 vCPUs (AMD EPYC).", "Together these used 39 vCPU-minutes."]}}